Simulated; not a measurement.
{"formula": "CaIr4P3", "space_group": "P4/mmm", "property": "Bader charges", "method": {"name": "r²SCAN, with Bader's analysis of the density", "program": "our DFT code", "known_error": "In our tests on over 100 crystals, our DFT code's and VASP's mean charges of an element differed by 0.01 e in the median, and by about 0.3 e at most, in perchlorates, where our DFT code's match a calculation with all the electrons."}, "notes": ["Sites are numbered by element in the order of the structure's list, and are given only where an element's atoms differ by 0.05 e or more.", "A Bader charge is not an oxidation state: in a salt it's usually smaller, and in an alloy it also counts how the atoms share the space.", "Our own script averages the atoms' charges, and gives any maximum of the density on a bond between two like atoms of a non-metal or metalloid to those atoms.", "Electrons between the atoms, as in an electride, count as an atom's unless the density has a maximum there.", "The values leave out spin–orbit coupling."], "values": {"mean_charges_e": {"Ca": 1.4, "Ir": -0.35, "P": 0.0}, "charges_of_unlike_sites_e": {"P1": 0.23, "P2": -0.11}, "mean_basin_volumes_Å3": {"Ca": 11.8, "Ir": 17.5, "P": 13.3}}, "structure": {"cell": {"a": 3.986, "c": 7.674}, "sites": [["Ca", "1a", 0, 0, 0], ["Ir", "4i", 0, 0.5, 0.3141], ["P", "1b", 0, 0, 0.5], ["P", "2h", 0.5, 0.5, 0.1574]], "relaxed_in": "r²SCAN", "starting_structure": "a calculated one from the Alexandria database"}, "ground_state": {"method": "r²SCAN", "program": "our DFT code", "energy_above_hull_meV_per_atom": 68, "magnetic_order": "none"}, "run_times": {"this_property": ["Our DFT code, r²SCAN single point with Bader charges (8 atoms, 810 k-points): 27 s on 4 vCPUs (AMD EPYC)."]}}